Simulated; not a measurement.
{"subject": "A step of wet etching: the Si–H bond of Si(SiH₃)₂F–H, attacked in water by H₃O⁺ (hydrolysis), with 3 further water molecules", "context": "The cluster is a free molecule that stands for one site of silicon, with no lattice to hold it. The etchant is met in acid baths. Clusters and etchants are crossed systematically, so this needn't be a workable etch, and one step's rate isn't a film's etch rate.", "cluster_smiles": "F[Si:1]([SiH3])([SiH3])[H:2]", "etchant_smiles": "[OH3+:3]", "numbered_atoms": "1 is the centre, 2 leaves it, and 3 or an atom like it attacks. Protons on N, O, S and halogens are free to move, so the names are of the starting forms.", "total_charge": 1, "method": {"search": "A learned potential (OrbMol-v2), with a correction for the solvent that we fitted to DFT, searched at random for the complexes, intermediates and saddles, with protons passing directly or by way of the other molecules. It kept only paths on which the named etchant breaks the named bond, though a water may bind the centre too, and which leave the cluster's other bonds whole. So an attack by another of the molecules, on another bond or on a capping group may be faster. Most of that search ran on a quicker network that we taught to copy the potential, which then refined the lowest. All structures are closed shells, so no path by way of radicals, or of the solid's own electrons and holes, was searched.", "structures_and_vibrations": "B3LYP-D4 in PySCF, in a C-PCM continuum of water with SMD's radii (but at least 2 Å for metals), then converged the lowest candidates, followed each saddle downhill to both its ends by relaxations in short steps, and gave the vibrations, by differences of its forces. Its basis is def2-SVP on H to F, and def2-TZVP on heavier atoms without the main groups' f functions, with diffuse functions on N, chalcogens and halogens. Every structure, vibration and energy here is from DFT or beyond. ", "energies": "Final energies are single points by PySCF, in the def2-TZVPD basis with density fitting, in SMD's continuum of water at 25 °C, with SMD18's radii for Br and I and at least 2 Å for each metal. Elements past Kr have def2's scalar-relativistic core potentials, and there is no other relativity, no spin–orbit coupling and no counterpoise correction. The second continuum is C-PCM, with 1.2 times the van der Waals radii (1.32 Å for H, and at least 2.4 Å for metals) and no surface tensions. The values in a vacuum are on the same structures. There most ions with two or more negative charges don't bind their last electrons, which only the basis holds in. CCSD(T) is a composite estimate of its basis limit in a vacuum, with ωB97M-V's solvation energy added: Hartree–Fock in quadruple zeta, MP2's correlation extrapolated from triple and quadruple zeta (both by PySCF), and Psi4's DLPNO-CCSD(T) less its local MP2 in triple zeta, with its normal cut-offs, but for a tight one on pairs and looser ones on triples. The bases are jun-cc-pV(n+d)Z for H, B to F and Al to Cl, cc-pwCVnZ for the d block, and aug-cc-pwCVnZ less its highest diffuse shell for the heavier p block, with core potentials from Cu on. The d block's outer cores and the heavier p block's d shells are correlated, and other cores are frozen. On 14 small reactions of ours, the local approximation was 0.014 eV (0.6% of their mean size) from canonical CCSD(T) on average, and at most 0.04 eV (3%), and bound every complex a little too weakly.", "charges_and_bond_orders": "Charges, Wiberg's bond orders (both in intrinsic atomic orbitals) and frontier levels are ωB97M-V's in SMD. Atoms are numbered by their lines in that point's own structure, and angles are in degrees.", "free_energies": "A free energy adds to each method's energy the zero-point and thermal terms of a rigid rotor and harmonic oscillator, with Grimme's free-rotor entropy for soft modes, at 1 mol/L. Each state is the lowest arrangement that was found for it, with no symmetry number or entropy of conformers, so values are for one bond. Changes of conformer and of hydrogen bonds, the moves of protons away from an intermediate's centre or within the reactants' and products' complexes, and a metal's uptake of water are all taken to be fast.", "barriers_and_rates": "The barrier is the largest rise in free energy along the path, from the separate reactants, their complex, or any intermediate that is reached before that rise's top. B3LYP-D4, with estimated thermal terms, judges which minima off the path are so reached. But where such a minimum seemed deep enough to raise the barrier, and its way in lay within about 30 kJ/mol of that top, ωB97M-V at 25 °C settles it for all methods. Every method's barrier is along the path that is lowest by ωB97M-V, which needn't be its own lowest. Rates are Eyring's, with no tunnelling or recrossing. The continuum is that of pure water at 25 °C at every temperature, which is a rough stand-in for a hot or concentrated bath, and its own entropy is counted in the energy. Bringing molecules together costs a gas's entropy here, so a barrier from the separate reactants probably grows too fast with temperature, by roughly 15 kJ/mol in 100 K, and these rates give no reliable activation energy."}, "known_errors": "These calculations missed their check against measurements, in every method. On 31 measured rates of molecules in water, ωB97M-V's barriers are 13 kJ/mol (17%) off on average, which is over a hundredfold in rate. It orders 49 of 53 clearly different pairs of molecules' rates rightly, but its differences are about as far off as the measured ones are large. Against 19 etch rates of Si, Ge and their compounds, each taken as one site's barrier, it's 27 kJ/mol (30%) off, and orders only 16 of 21 clear pairs rightly, so it doesn't predict selectivities. Its 22 activation energies are 30 kJ/mol (51%) too low on average. No molecule tested an oxidation, fluoride's attack on Si, or any bond of Si or Ge but Si–O, and nothing tested HfO₂, ZrO₂, a low-k film or any III–V compound but AlN. For Si–Si and Si–H bonds, ωB97M-V's barriers are 4 kJ/mol (5%) off on average against five etch rates of silicon, in baths with no oxidant. H₃O⁺ has to stay beside the bond, and one of its own few waters attacks, so its barrier is probably higher than in a bath. Water's own path also runs in such a bath, so a barrier above water's doesn't mean that this etchant slows the step. In our own tests, three new searches in place of the one, with an earlier and less thorough way of following them up, moved 102 barriers by 4 kJ/mol (6%) on average, 13 of them by over 10, and by at most 26. Converging and vibrating the structures again in a triple-zeta basis on every atom moved 21 smaller cases' barriers by 1.2 kJ/mol (1.4%) on average, and by at most 4. The forces leave out the grid's response. Adding it, on a finer grid, moved 34 structures' free energies by 0.3 kJ/mol on average (0.4% of a typical barrier), and by at most 3.", "separate_reactants": {"about": "The zero of every level is the cluster alone at 1 mol/L, and the etchant together with its waters at 1 mol/L, each in the continuum.", "cluster": {"centre": "Si2", "centre's_charge": 0.74, "centre's_neighbours": [{"atoms": "Si2–H5", "group": "H, which leaves", "length_ang": 1.486, "bond_order": 0.92, "charge": -0.14}, {"atoms": "Si2–F1", "group": "F", "length_ang": 1.648, "bond_order": 0.59, "charge": -0.6, "hydrogen_bonds_accepted": 0, "angle_from_the_leaving_atom": 106}, {"atoms": "Si2–Si3", "group": "SiH₃", "length_ang": 2.352, "bond_order": 0.97, "charge": 0.37, "angle_from_the_leaving_atom": 111}, {"atoms": "Si2–Si4", "group": "SiH₃", "length_ang": 2.352, "bond_order": 0.97, "charge": 0.37, "angle_from_the_leaving_atom": 110}], "highest_filled_eV": -9.706, "lowest_empty_eV": 0.716}, "etchant_with_its_waters": {"molecules": "H₃O⁺ + 3 H₂O", "highest_filled_eV": -12.24, "imaginary_modes_counted_as_real_per_cm": ["30i"]}}, "mechanism": "associative: the centre takes a new group, and the bond breaks afterwards", "lowest_path_found": [{"point": "the reactants' complex", "molecules": "Si₃H₇F + H₃O⁺ + 3 H₂O", "energy_without_thermal_terms_by_ωB97M-V_kJ_per_mol": -25.9, "centre": "Si2", "centre's_charge": 0.72, "centre's_neighbours": [{"atoms": "Si2–H5", "group": "H, which leaves", "length_ang": 1.482, "bond_order": 0.92, "charge": -0.14}, {"atoms": "Si2–F1", "group": "F", "length_ang": 1.66, "bond_order": 0.57, "charge": -0.61, "hydrogen_bonds_accepted": 0, "angle_from_the_leaving_atom": 103}, {"atoms": "Si2–Si3", "group": "SiH₃", "length_ang": 2.354, "bond_order": 0.97, "charge": 0.37, "angle_from_the_leaving_atom": 113}, {"atoms": "Si2–Si4", "group": "SiH₃", "length_ang": 2.355, "bond_order": 0.97, "charge": 0.36, "angle_from_the_leaving_atom": 114}]}, {"point": "held point 1", "what": "No lower saddle was found for this part, in which Si2–O9 forms. In its place this is the structure relaxed with Si2–O9 held apart, from which DFT falls to the bonded side when it's let go.", "force_left_on_that_bond_eV_per_ang": 0.06, "free_energy_at_25_C_kJ_per_mol": {"ωB97M-V": 73.5, "PBE0-D3(BJ)": 75.9, "r²SCAN-D4": 75.8, "LC-ωPBE-D3(BJ)": 75.7, "CCSD(T)": 75.8, "ωB97M-V in C-PCM": 92.3}, "energy_without_thermal_terms_by_ωB97M-V_kJ_per_mol": 13.8, "centre": "Si2", "centre's_charge": 0.69, "centre's_neighbours": [{"atoms": "Si2–H5", "group": "H, which leaves", "length_ang": 1.479, "bond_order": 0.93, "charge": -0.13}, {"atoms": "Si2–F1", "group": "F", "length_ang": 1.678, "bond_order": 0.56, "charge": -0.57, "hydrogen_bonds_accepted": 1, "angle_from_the_leaving_atom": 103}, {"atoms": "Si2–Si3", "group": "SiH₃", "length_ang": 2.352, "bond_order": 0.98, "charge": 0.4, "angle_from_the_leaving_atom": 113}, {"atoms": "Si2–Si4", "group": "SiH₃", "length_ang": 2.354, "bond_order": 0.98, "charge": 0.38, "angle_from_the_leaving_atom": 114}, {"atoms": "Si2–O9", "group": "OH₂", "length_ang": 3.368, "bond_order": 0, "charge": -0.83, "hydrogen_bonds_accepted": 0, "angle_from_the_leaving_atom": 59}]}, {"point": "intermediate 1", "what": "an adduct", "molecules": "Si₃H₉OF + H₃O⁺ + 2 H₂O", "free_energy_at_25_C_kJ_per_mol": {"ωB97M-V": 60.3, "PBE0-D3(BJ)": 65.9, "r²SCAN-D4": 65.2, "LC-ωPBE-D3(BJ)": 61.7, "CCSD(T)": 69.8, "ωB97M-V in C-PCM": 71.2}, "energy_without_thermal_terms_by_ωB97M-V_kJ_per_mol": -2.6, "centre": "Si2", "centre's_charge": 0.69, "centre's_neighbours": [{"atoms": "Si2–H5", "group": "H, which leaves", "length_ang": 1.477, "bond_order": 0.93, "charge": -0.13}, {"atoms": "Si2–F1", "group": "F", "length_ang": 1.733, "bond_order": 0.47, "charge": -0.59, "hydrogen_bonds_accepted": 1, "angle_from_the_leaving_atom": 97}, {"atoms": "Si2–Si3", "group": "SiH₃", "length_ang": 2.347, "bond_order": 0.98, "charge": 0.37, "angle_from_the_leaving_atom": 117}, {"atoms": "Si2–Si4", "group": "SiH₃", "length_ang": 2.346, "bond_order": 0.98, "charge": 0.38, "angle_from_the_leaving_atom": 117}, {"atoms": "Si2–O7", "group": "OH₂", "length_ang": 2.337, "bond_order": 0.2, "charge": -0.75, "hydrogen_bonds_accepted": 0, "angle_from_the_leaving_atom": 78}]}, {"point": "saddle 1", "what": "Between the two ends of its descents, Si2–H5 breaks, H20 moves from O7 to O6 and H23 moves from O9 to H5.", "unstable_mode_per_cm": "836i", "that_mode_mostly_changes": ["O9–H23", "H5–H23"], "free_energy_at_25_C_kJ_per_mol": {"ωB97M-V": 109.1, "PBE0-D3(BJ)": 99.2, "r²SCAN-D4": 87.7, "LC-ωPBE-D3(BJ)": 109.7, "CCSD(T)": 120.0, "ωB97M-V in C-PCM": 117.4}, "energy_without_thermal_terms_by_ωB97M-V_kJ_per_mol": 59.6, "centre": "Si2", "centre's_charge": 0.96, "centre's_neighbours": [{"atoms": "Si2–H5", "group": "H, which leaves", "length_ang": 1.734, "bond_order": 0.38, "charge": -0.28}, {"atoms": "Si2–F1", "group": "F", "length_ang": 1.688, "bond_order": 0.5, "charge": -0.64, "hydrogen_bonds_accepted": 0, "angle_from_the_leaving_atom": 174}, {"atoms": "Si2–Si3", "group": "SiH₃", "length_ang": 2.342, "bond_order": 0.94, "charge": 0.37, "angle_from_the_leaving_atom": 81}, {"atoms": "Si2–Si4", "group": "SiH₃", "length_ang": 2.341, "bond_order": 0.94, "charge": 0.36, "angle_from_the_leaving_atom": 82}, {"atoms": "Si2–O7", "group": "OH₂", "length_ang": 1.758, "bond_order": 0.56, "charge": -0.7, "hydrogen_bonds_accepted": 0, "angle_from_the_leaving_atom": 85}], "other_changing_bonds": [{"atoms": "H5–H23", "length_ang": 1.009, "bond_order": 0.37}, {"atoms": "O6–H20", "length_ang": 1.479, "bond_order": 0.21}, {"atoms": "O7–H20", "length_ang": 1.043, "bond_order": 0.61}, {"atoms": "O9–H23", "length_ang": 1.216, "bond_order": 0.43}], "other_imaginary_modes_counted_as_real_per_cm": ["30i"]}, {"point": "the products' complex", "molecules": "Si₃H₇OF + H₃O⁺ + H₂ + 2 H₂O", "energy_without_thermal_terms_by_ωB97M-V_kJ_per_mol": -67.7, "centre": "Si2", "centre's_charge": 1.11, "centre's_neighbours": [{"atoms": "Si2–H5", "group": "H₂, which leaves", "length_ang": 4.313, "bond_order": 0, "charge": 0.01}, {"atoms": "Si2–F1", "group": "F", "length_ang": 1.64, "bond_order": 0.6, "charge": -0.59, "hydrogen_bonds_accepted": 0}, {"atoms": "Si2–Si3", "group": "SiH₃", "length_ang": 2.357, "bond_order": 0.94, "charge": 0.34}, {"atoms": "Si2–Si4", "group": "SiH₃", "length_ang": 2.353, "bond_order": 0.95, "charge": 0.36}, {"atoms": "Si2–O9", "group": "OH", "length_ang": 1.654, "bond_order": 0.76, "charge": -0.86, "hydrogen_bonds_accepted": 1}]}], "barrier": {"range_over_the_methods_kJ_per_mol": 32.3, "that_range_as_percent_of_ωB97M-V's_barrier": 30, "by_ωB97M-V_it_runs": "from the separate reactants to saddle 1", "its_parts_by_ωB97M-V_kJ_per_mol": {"energy_in_a_vacuum": 83.9, "the_continuum": -24.3, "zero_point_energy": -4.3, "thermal_enthalpy": -2.6, "minus_T_times_entropy": 56.4}, "the_same_rise_by_the_structures'_B3LYP-D4_kJ_per_mol": 113.3}, "rates": [{"celsius": 25, "barrier_by_ωB97M-V_kJ_per_mol": 109.1, "log10_of_the_rate_per_second_with_1_mol_per_L_of_etchant": {"ωB97M-V": -6.3, "PBE0-D3(BJ)": -4.6, "r²SCAN-D4": -2.6, "LC-ωPBE-D3(BJ)": -6.4, "CCSD(T)": -8.2, "ωB97M-V in C-PCM": -7.8}, "log10_of_the_dilute_rate_constant_from_the_separate_reactants_by_ωB97M-V_L_per_mol_s": -6.3}, {"celsius": 80, "barrier_by_ωB97M-V_kJ_per_mol": 119.4, "log10_of_the_rate_per_second_with_1_mol_per_L_of_etchant": {"ωB97M-V": -4.8, "PBE0-D3(BJ)": -3.3, "r²SCAN-D4": -1.6, "LC-ωPBE-D3(BJ)": -4.9, "CCSD(T)": -6.4, "ωB97M-V in C-PCM": -6.0}}, {"celsius": 160, "barrier_by_ωB97M-V_kJ_per_mol": 134.3, "log10_of_the_rate_per_second_with_1_mol_per_L_of_etchant": {"ωB97M-V": -3.2, "PBE0-D3(BJ)": -2.0, "r²SCAN-D4": -0.7, "LC-ωPBE-D3(BJ)": -3.3, "CCSD(T)": -4.6, "ωB97M-V in C-PCM": -4.2}}], "net_reaction": {"about": "That bond's reaction with the neutral reagent, between separate molecules in the continuum with no explicit water, each at 1 mol/L but for water, which is pure. Against eight measured equilibria, ωB97M-V's net reactions are 28 kJ/mol (109%) too favourable for the four in which HF replaces a borate's OH, and 6 (47%) off on average for the rest.", "smiles": "F[SiH]([SiH3])[SiH3] + O >> O[Si](F)([SiH3])[SiH3] + [H][H]", "free_energy_at_25_C_kJ_per_mol": {"ωB97M-V": -75.1, "PBE0-D3(BJ)": -67.2, "r²SCAN-D4": -79.7, "LC-ωPBE-D3(BJ)": -70.8, "CCSD(T)": -73.1, "ωB97M-V in C-PCM": -82.6}, "energy_without_thermal_terms_by_ωB97M-V_kJ_per_mol": -63.4}, "other_saddles_or_held_points": {"about": "These are the structures' own B3LYP-D4 energies, with no thermal terms, above the reactants' complex. None is on the paths above.", "list": [{"between": ["intermediate 1", "an adduct"], "is_a_saddle": true, "energy_kJ_per_mol": 84.5, "changing_bonds_ang": ["O–H 1.19", "O–H 1.23"]}, {"between": ["the reactants' complex", "the products' complex"], "is_a_saddle": true, "energy_kJ_per_mol": 101.0, "changing_bonds_ang": ["Si–H 1.78", "Si–O 1.88", "H–H 0.98", "O–H 1.28", "O–H 1.49", "O–H 1.04"]}]}, "starts_in_the_search": 9621, "series": ["Si–H, with F or SiH₃ on the centre, in which what changes is the number of SiH₃ groups on the centre", "MF–H with two M′H₃ groups, in which what changes is the elements M and M′", "Si(SiH₃)₂F–H with each etchant"], "structures_ang": {"the separate cluster": ["F -0.343 1.756 -1.430", "Si 0.253 0.349 -0.811", "Si -1.535 -1.158 -0.560", "Si 1.355 0.847 1.206", "H 1.220 -0.153 -1.822", "H -0.989 -2.445 -0.057", "H -2.519 -0.628 0.420", "H -2.216 -1.387 -1.861", "H 1.949 -0.410 1.734", "H 0.391 1.387 2.200", "H 2.435 1.843 0.982"], "the reactants' complex": ["F 1.296 2.703 -1.865", "Si 0.260 1.763 -0.972", "Si -1.895 2.637 -1.341", "Si 0.596 -0.411 -1.814", "H 0.738 1.949 0.418", "O 0.321 -1.199 2.005", "O 2.653 -0.175 1.648", "O -1.446 0.333 0.864", "O 0.259 -3.473 0.809", "H -2.437 3.265 -0.108", "H -1.840 3.668 -2.413", "H -2.819 1.558 -1.775", "H -0.466 -1.345 -1.362", "H 1.917 -0.941 -1.385", "H 0.574 -0.344 -3.299", "H 0.284 -2.108 1.533", "H 1.245 -0.784 1.842", "H -0.380 -0.598 1.580", "H 2.588 0.793 1.585", "H 3.026 -0.453 0.795", "H -2.165 -0.204 0.491", "H -1.877 0.909 1.518", "H -0.245 -4.146 1.296", "H -0.186 -3.397 -0.051"], "held point 1": ["F 2.062 0.344 0.942", "Si 0.460 0.842 0.901", "Si 0.290 2.696 2.339", "Si -0.778 -1.046 1.567", "H 0.271 1.208 -0.519", "O 0.713 -1.818 -2.041", "O 2.924 -1.125 -1.153", "O -1.858 -0.351 -2.062", "O -2.587 1.667 -0.271", "H 1.125 3.817 1.837", "H 0.754 2.309 3.697", "H -1.129 3.126 2.409", "H -0.625 -2.143 0.577", "H -2.213 -0.698 1.708", "H -0.256 -1.508 2.880", "H 0.794 -2.170 -2.944", "H 0.364 -2.554 -1.507", "H 2.750 -0.584 -0.343", "H 1.977 -1.452 -1.546", "H 3.445 -1.904 -0.880", "H -0.960 -0.733 -2.063", "H -2.026 -0.108 -2.986", "H -2.327 0.961 -0.904", "H -3.170 1.223 0.362"], "intermediate 1": ["F 1.245 -0.079 2.207", "Si -0.309 -0.337 1.485", "Si 0.237 -1.966 -0.114", "Si -0.784 1.836 0.741", "H -0.994 -0.803 2.708", "O -3.054 -0.600 -1.932", "O -2.486 -0.678 0.707", "O 2.038 0.903 -1.353", "O 3.250 0.772 0.797", "H 1.705 -2.199 -0.166", "H -0.430 -3.255 0.213", "H -0.220 -1.538 -1.461", "H -1.844 2.457 1.580", "H -1.261 1.806 -0.665", "H 0.428 2.694 0.812", "H -2.218 -0.647 -2.425", "H -3.444 0.250 -2.194", "H 2.413 0.337 -2.049", "H -2.910 -1.473 1.066", "H -2.709 -0.659 -0.262", "H 2.774 0.829 -0.167", "H 2.038 1.804 -1.719", "H 3.974 0.119 0.757", "H 2.561 0.425 1.433"], "saddle 1": ["F 2.493 -0.152 -0.496", "Si 0.970 -0.695 -0.012", "Si 1.416 -1.361 2.189", "Si 0.462 -2.203 -1.729", "H -0.647 -1.087 0.477", "O 1.698 2.931 -0.954", "O 0.348 0.937 -0.215", "O -2.065 1.920 0.087", "O -2.797 -0.550 0.663", "H 0.756 -0.413 3.128", "H 0.820 -2.708 2.395", "H 2.864 -1.422 2.528", "H -0.008 -3.468 -1.103", "H 1.599 -2.512 -2.638", "H -0.654 -1.648 -2.544", "H 2.112 2.803 -1.824", "H -3.280 -0.982 -0.066", "H 2.434 3.131 -0.352", "H -0.596 1.263 -0.072", "H 0.953 1.729 -0.522", "H -2.385 2.354 -0.722", "H -2.129 2.590 0.789", "H -1.631 -0.879 0.558", "H -2.736 0.423 0.433"], "the products' complex": ["F -1.100 -0.940 -2.814", "Si -0.173 0.011 -1.851", "Si 2.050 -0.727 -2.116", "Si -0.667 2.245 -2.397", "H 2.136 0.671 1.731", "O 0.130 -2.150 1.345", "O -0.958 -0.541 3.297", "O -1.716 1.116 1.627", "O -0.688 -0.233 -0.298", "H 2.207 -2.076 -1.513", "H 2.391 -0.788 -3.561", "H 2.965 0.225 -1.437", "H 0.150 3.148 -1.547", "H -0.345 2.491 -3.826", "H -2.110 2.514 -2.161", "H 1.093 -2.281 1.346", "H -0.250 -3.035 1.219", "H -0.503 -1.196 2.711", "H -1.416 0.439 2.414", "H -0.273 -0.190 3.889", "H -2.689 1.143 1.589", "H 1.509 0.495 1.339", "H -0.362 -1.010 0.242", "H -1.381 0.670 0.773"]}, "run_times": ["search by a learned potential (OrbMol-v2) plus a model of solvation (24 atoms): 725 s on 32 vCPUs (AMD EPYC).", "convergence of saddles, with the descents to their ends, by B3LYP-D4 in C-PCM water, in PySCF, 5 runs (24 atoms): 285 to 1,000 s each on 8 vCPUs (AMD EPYC, Intel Xeon).", "relaxation of the lowest candidates by B3LYP-D4 in C-PCM water, in PySCF, 3 runs (24 atoms): 302 to 460 s each on 8 vCPUs (AMD EPYC).", "vibrations by B3LYP-D4 in C-PCM water, in PySCF, 5 runs (24 atoms): 358 to 762 s each on 16 vCPUs (AMD EPYC, Intel Xeon).", "def2-TZVPD single points in PySCF, in four functionals in SMD water, and in ωB97M-V also in C-PCM and a vacuum, 11 runs (2 to 24 atoms): 5 to 635 s each on 4 vCPUs (AMD EPYC, Intel Xeon).", "search by a learned potential (OrbMol-v2) plus a model of solvation, 3 runs (11 to 13 atoms): 21 to 310 s each on 16 vCPUs (AMD EPYC, Intel Xeon).", "relaxation of the lowest candidates by B3LYP-D4 in C-PCM water, in PySCF, 5 runs (2 to 13 atoms): 12 to 141 s each on 4 vCPUs (AMD EPYC).", "vibrations by B3LYP-D4 in C-PCM water, in PySCF, 5 runs (2 to 13 atoms): 4 to 212 s each on 4 vCPUs (AMD EPYC, Intel Xeon).", "search by a learned potential (OrbMol-v2) plus a model of solvation, 2 runs (2 to 3 atoms): 10 to 13 s each on 4 vCPUs (AMD EPYC)."]}